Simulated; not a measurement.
{"formula": "BiSbS3", "space_group": "Pnma", "property": "refractive index and optical absorption", "method": {"name": "r²SCAN+rVV10 by independent particles, moved to HSE06's gap, without excitons, local fields, phonons or spin–orbit coupling", "program": "dft", "known_error": "In our tests on 54 crystals with direct gaps over 1.2 eV, it missed the refractive index measured below the gap by 3% on average, while Abbe numbers were about a quarter too high, and absorption near the edge was often only half the measured."}, "notes": ["Local fields would lower the index and the absorption most for light polarised perpendicular to its layers. In our tests on four layered semiconductors, that index less the one within the layers was 0.2 to 0.6 too high, so a large birefringence may be half the real one, and a small one many times too small or of the wrong sign. If p, d or f levels of Bi and Sb form a band edge, spin–orbit coupling mixes them, which can brighten a weak or forbidden transition, though not one that parity forbids, and can shrink the spread between polarisations.", "The onsets share the error of HSE06's gap. In our tests on 56 compounds of Tl, Pb or Bi, HSE06 without spin–orbit coupling missed the measured gap by 0.5 eV on average, and was usually too wide.", "The remaining notes are on the crystal's structure and ground state.", "Without spin–orbit coupling, the gap in r²SCAN+rVV10 of a compound of Pb, Bi or Po can be far wider than the real one, as it is in PbTe and Bi₂Te₃.", "With spin–orbit coupling a gap in r²SCAN+rVV10 is usually too narrow, so it needn't be nearer the real one than the gap without."], "caution": "Some of these results are doubtful; see the notes after them.", "values": {"refractive_index_at_long_wavelengths": 3.41, "electronic_permittivity": 11.7, "refractive_index_at_589_nm": 4.19, "refractive_index_at_589_nm_by_polarisation": {"along a": 3.84, "along b": 4.32, "along c": 4.4}, "birefringence_at_long_wavelengths": 0.375, "birefringence_at_589_nm": 0.556, "abbe_number": null, "onset_of_direct_absorption_at_1_per_μm_eV": 1.94, "onset_above_band_gap_eV": 0.23, "onset_of_direct_absorption_at_10_per_μm_eV": 2.35, "direct_absorption_at_589_nm_per_μm": 1.9, "efficiency_of_an_ideal_solar_cell_0.5_μm_thick_by_direct_absorption_percent": 20.3}, "structure": {"cell": {"a": 11.317, "b": 3.932, "c": 11.14}, "sites": [["Bi", "4c", 0.0083, 0.25, 0.1695], ["Sb", "4c", 0.3481, 0.25, 0.9595], ["S", "4c", 0.0501, 0.25, 0.624], ["S", "4c", 0.2069, 0.25, 0.3097], ["S", "4c", 0.3775, 0.25, 0.56]], "relaxed_in": "r²SCAN+rVV10", "starting_structure": "a calculated one from the Materials Project"}, "ground_state": {"method": "r²SCAN+rVV10", "program": "dft", "energy_above_hull_meV_per_atom": 2, "magnetic_order": "none"}, "notes_on_the_results": {"notes": ["Every transition is moved up by 0.35 eV, which makes the least direct gap 1.79 eV, as in HSE06. The band gap in HSE06 is 1.71 eV, and without phonons nothing is absorbed between the two.", "The transition across r²SCAN+rVV10's least direct gap, at Γ, is forbidden or nearly so: its Kane energy 2|p|²/m is under 0.01 eV. The first transition at that point whose mean Kane energy is 1 eV or more lies 0.11 eV higher.", "Some polarisation reaches 1 per μm at 1.89 eV, and at 2.29 eV all of them do, a spread of 0.40 eV. By axis, it is first reached at 2.11 eV along a, 2.29 eV along b and 1.89 eV along c.", "Up to 9 eV, the mean ε₂, smoothed, has a peak of 23 at 3.6 eV.", "Light of 589 nm lies above the direct gap, so the index there is the real part of a complex one, which we haven't tested and which can change fast with the wavelength. The mean index rises by 0.5820 from 656 to 486 nm, for an Abbe number of 5.5, which doesn't count, since the crystal absorbs at or near those wavelengths.", "Sunlight (AM1.5G) offers 22.1 mA/cm² above the band gap of 1.71 eV, of which a film 500 nm thick on a mirror, with no reflection at its front, absorbs 15.7 by direct transitions. With only the radiative loss of a perfect absorber with that gap, a film's efficiency would be 20.3%.", "Spin–orbit coupling, which is left out, narrows the least direct gap by 0.38 eV, and may move the onsets by as much. The absorption at 589 nm could then be much stronger. A solar cell's efficiency could be far from this one."]}, "run_times": {"this_property": ["HSE06 single point with band energies (20 atoms, 32 k-points, bands at 3 k-points): 53 s on 32 vCPUs (Intel Xeon).", "r²SCAN+rVV10 single point with independent-particle optics, 2 runs (20 atoms, 32 k-points): 49 s (1 k-point for the optics, 30 empty bands) and 13 min (91 empty bands) on 4 vCPUs (AMD EPYC).", "Together these used 84 vCPU-minutes."]}}